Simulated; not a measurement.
{"formula": "CaSO4", "space_group": "Cmcm", "property": "point defect", "of": {"defect": "C on O's site", "site": ["O", "8f", 0, 0.2036, 0.5813]}, "method": {"name": "r²SCAN supercell at one k-point, searched from several starting structures in PBEsol, corrected for its size, and set against HSE06's band edges", "program": "VASP 6.6.1, with our DFT code for the band edges and the permittivity, and pydefect 0.10.1 for the correction", "known_error": "Twenty-four acceptors' levels were 0.26 eV from measured ones on average, and mostly too deep, and localised holes were up to 0.8 eV too deep; formation energies were 0.5 eV off for Schottky and Frenkel pairs, nearly all in halides, and a like calculation of neutral oxygen vacancies was 0.8 eV off."}, "notes": ["The remaining notes are on the crystal's structure and ground state.", "The gap in r²SCAN is typically 20 to 30% too narrow, by our tests."], "caution": "Some of these results are doubtful; see the notes after them.", "values": {"host_band_gap_eV": 8.09, "stable_charges": [2, 1, 0, -1, -2], "transition_levels": [{"charges": "+2/+1", "above_valence_band_eV": 1.53, "below_conduction_band_eV": 6.56}, {"charges": "+1/0", "above_valence_band_eV": 3.0, "below_conduction_band_eV": 5.09}, {"charges": "0/-1", "above_valence_band_eV": null, "below_conduction_band_eV": null}, {"charges": "-1/-2", "above_valence_band_eV": 5.73, "below_conduction_band_eV": 2.36, "kind": "hole localised at the defect"}], "formation_energy_with_fermi_level_at_valence_band_top_eV": {"+2": 0.48, "+1": 2.01, "0": 5.01, "-1": 9.82, "-2": 15.55}, "formation_energy_with_fermi_level_in_mid_gap_eV": 5.01, "growth_for_these_energies": {"favours_the_defect": "most", "chemical_potentials_from_elements_at_0_K_eV": {"C": 0.0, "O": -2.18}, "in_equilibrium_with": ["elemental S", "solid CaCO₃ from the Materials Project"]}, "unpaired_electrons": {"+2": 0, "+1": 1, "0": 0, "-1": 1, "-2": 0}, "capture_of_a_carrier": {"charge_before": 1, "captures": "electron", "zero_phonon_line_eV": 5.09, "relaxation_energy_eV": 1.1, "mean_phonon_energy_meV": 102, "huang_rhys_factor": 10.8, "classical_barrier_to_nonradiative_capture_eV": 3.61, "emission_peak_if_radiative_eV": 3.99, "emission_width_at_300_K_eV": 0.8}}, "structure": {"cell": {"a": 7.005, "b": 6.203, "c": 7.011}, "sites": [["Ca", "4c", 0, 0.1495, 0.25], ["S", "4c", 0, 0.6531, 0.25], ["O", "8f", 0, 0.2036, 0.5813], ["O", "8g", 0.1702, 0.512, 0.25]], "relaxed_in": "r²SCAN", "starting_structure": "a measured one from the Crystallography Open Database"}, "ground_state": {"method": "r²SCAN", "program": "our DFT code", "energy_above_hull_meV_per_atom": 0, "magnetic_order": "none"}, "notes_on_the_results": {"notes": ["Charges from +2 to −2 were calculated, in a supercell of 72 atoms whose images lie 9.9 Å apart. There, at one mean-value k-point, away from Γ, VASP relaxed 17 defect structures with PBEsol, and then, with r²SCAN, the best at each charge that the defect held. A relaxation stops, often at its first step in the second functional, once it is predicted to gain under 4 meV more in the first or 8 meV in the second, and that gain is counted. One that runs out of steps may have up to 50 meV left. The size correction (after Kumagai and Oba) uses a static permittivity of 5.8 to 7.3 by axis. Of two sites it is on the one that is lowest at a charge of −2, by 0.04 eV in PBEsol. Its other charges were started only there, and on another site its levels may differ.", "Aligned by the mean electrostatic potential, HSE06's valence-band top lies 0.83 eV below r²SCAN's, and its conduction-band bottom 0.36 eV above r²SCAN's, whose gap is 6.90 eV with the supercell's settings. Unless it is said below, a deep level stays put while those edges move, so its depth changes by that edge's shift.", "The level (0/−1) isn't settled, since if the localised hole comes out too deep, it comes out too near the valence band. The crossing (0/−2) doesn't depend on that, and lies 5.27 eV above the valence-band top. At the level (−1/−2) the hole is localised on a single C (one with 2 Ca and 1 S neighbours). Its energy is taken from the orbital that it empties, in the distorted cell with that orbital filled, since r²SCAN would spread it out, and moves with the valence-band top from r²SCAN to HSE06.", "At a charge of −2, it has 1 S at 1.52 Å and 1 Ca at 2.28 Å, where O had 1 S at 1.48 Å and 1 Ca at 2.35 Å. At a charge of 0, it has 1 O at 1.21 Å, where O had 1 S at 1.48 Å (of which 1 S is now 2.02 Å away), and lies 2.1 Å off the site, and one O atom has moved 1.0 Å away from the defect's site. At a charge of +1, with one unpaired electron and 93% of the atoms' spin on one S, three O and one C, it has 1 O at 1.16 Å, where O had 1 S at 1.48 Å (of which 1 S is now 2.17 Å away), and lies 2.1 Å off the site, and one O atom has moved 1.0 Å away from the defect's site. At a charge of +2, it has 1 O at 1.13 Å, where O had 1 S at 1.48 Å (of which 1 S is now 2.70 Å away), and lies 2.1 Å off the site, and one S atom has moved 1.4 Å off its site. At a charge of −1 the defect has the localised hole. 54% of its orbital is on one C, with 21% in all on two O nearby. The C's bond to S, of 1.52 Å, lengthens by 0.05 Å, and its 2 bonds to Ca, of 2.28 to 2.40 Å, lengthen by between 0.04 and 0.08 Å. Farther out, two Ca at 3.47 to 3.58 Å move most, by 0.18 to 0.22 Å outwards.", "At a charge of +1 the defect can capture an electron from the conduction-band bottom, which frees 5.09 eV. The atoms then move, by 2.4 amu^½ Å in mass-weighted distance, and give 1.10 eV to phonons, so the emission peaks at 3.99 eV. Of that relaxation, 0.44 eV is the correction for the cell's size, mostly for the ions' polarisation beyond it. The motion and its forces are only those within the cell. By the forces that set off that motion, the phonons' mean energy is 102 meV, and so the Huang–Rhys factor is 11. That makes the band 0.79 eV wide at half its height in the cold, and 0.80 eV at 300 K. The two states' parabolas cross 3.6 eV up, which is the classical barrier to capture without light. Any error in HSE06's gap passes into these energies. Stiff modes rule the phonons' mean energy, so the Huang–Rhys factor is a lower bound. In our tests in GaN, this method's emission peaks were 0.15 to 0.9 eV too low.", "By this method a hole also traps itself in the perfect crystal, by 0.80 eV, so no more than the rest of its depth binds it to the defect.", "These numbers aren't settled, and are only for information. Counted from the valence-band top, the runs put the level (0/−1) at 4.81 eV.", "O₂ is taken as no richer than at 1000 K and 1 bar, and all else is at 0 K. With the Fermi level less than 0.32 eV below the conduction-band bottom its energy is below zero, so it would form until it had pushed the Fermi level back.", "The charge −1 may not be stable, since its hole moves with a band edge that may lie far beyond HSE06's. At a charge of 0, +1 and +2 it has moved so far that it is really an interstitial beside a vacancy. Only the nearest neighbours are listed, so longer bonds may be left out. HSE06 often makes so wide a gap too narrow, by a few tenths of an eV or, in the widest, by over 2 eV, so levels may lie further from one edge or both than is given, and one just inside the true gap may be missed. The edges' error also passes into the formation energies of charged states, and of those with a shallow or localised carrier."]}, "run_times": {"this_property": ["Our DFT code, r²SCAN single point (12 atoms, 72 k-points): 7 s on 4 vCPUs (AMD EPYC).", "Our DFT code, HSE06 single point (12 atoms, 32 k-points): 12 s on 16 vCPUs (AMD EPYC).", "Our DFT code, r²SCAN single point with band energies (12 atoms, 108 k-points, bands at 4 k-points): 8 s on 4 vCPUs (AMD EPYC).", "Our DFT code, r²SCAN DFPT Γ-point phonons, permittivity and Born charges with their ground state (12 atoms, 72 k-points, further k-points of its own for the field's response): 16 s on 16 vCPUs (AMD EPYC).", "pydefect, finite-size charge corrections, 24 runs: 2 to 4 s each on 4 vCPUs, summing to 68 s.", "Its runs, timed or not, include those on the perfect crystal, and any on an element, but not those behind its hull of competing phases."]}}